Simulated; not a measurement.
{"formula": "BaMg4Zn", "space_group": "Pmma", "property": "orbital make-up of the electronic states", "method": {"name": "r²SCAN, with Löwdin's projections of the states", "program": "our DFT code", "known_error": "In our tests on 61 crystals, our DFT code and VASP agreed within 0.05 eV on a centre and 1 point on a share nine times in ten, but another choice of orbitals often changes a share by 10 to 60% of itself, and typically moves a centre by 0.1 eV, or by 0.3 for an early metal's d and 0.7 for a metal's p."}, "notes": ["Our DFT code projects the states on free atoms' orbitals, made orthogonal by Löwdin's method, and our own script averages over energy, so counts and shares are approximate.", "A shell's centre is the mean energy of the middle 80% of its filled states, over all its element's atoms, and its marks are the means around their 10% and 90% points. Its count includes its share of the bonds, so a formally empty shell has one too.", "In our tests against measurement (in arXiv:1505.05245 and arXiv:2007.11150), r²SCAN put the d states of Zn and Cd 1.6 to 3.2 eV too high.", "Energies are from the Fermi level, and states are counted down to −17 eV. A shell may have gaps between its marks, so its centre is a mean and needn't be a level. Weight in a distant band can pull a mark far out, and the centre too.", "Densities of states are of both spins, and are converged to about 5%, except beside narrow peaks and in dips. Those at the Fermi level are averaged over about 0.1 eV, so beside a steep edge they take in its tail.", "The empty d shell of Ba is projected on for the shares, and not for the counts.", "The d shell of Ba is wide enough to take in part of the neighbours' states, so its weight at the Fermi level can be too high.", "These states are calculated without spin–orbit coupling, which would split Ba 5p."], "caution": "Some of these results are doubtful; see the notes after them.", "values": {"filled_shells": {"Ba 5p": {"electrons_per_atom": 6.0, "centre_eV": -13.96, "lower_mark_eV": -14.1, "upper_mark_eV": -13.9}, "Zn 3d": {"electrons_per_atom": 10.0, "centre_eV": -7.37, "lower_mark_eV": -7.4, "upper_mark_eV": -7.3}}, "states_at_the_fermi_level_per_eV_per_atom": 0.5, "mean_states_per_eV_per_atom_in_ranges_from_the_fermi_level": {"−1.5 to 0 eV": 0.51, "−0.3 to 0 eV": 0.6, "0 to 0.3 eV": 0.46, "0 to 1.5 eV": 0.43}, "shares_at_the_fermi_level_percent": {"Ba 5d": 35, "the rest": 65}, "states_at_the_fermi_level_per_eV_per_atom_of_its_element": {"Ba 5d": 1.04, "Zn 3d": 0.004}}, "structure": {"cell": {"a": 8.645, "b": 4.594, "c": 8.233}, "sites": [["Ba", "2e", 0.25, 0, 0.4002], ["Mg", "2a", 0, 0, 0], ["Mg", "2f", 0.25, 0.5, 0.045], ["Mg", "4j", 0.0677, 0.5, 0.724], ["Zn", "2e", 0.25, 0, 0.8077]], "relaxed_in": "r²SCAN", "starting_structure": "a calculated one from the Alexandria database"}, "ground_state": {"method": "r²SCAN", "program": "our DFT code", "energy_above_hull_meV_per_atom": 19, "magnetic_order": "none"}, "notes_on_the_results": {"notes": ["Within 1.5 eV of the Fermi level the density of states, per eV and atom and averaged over about 0.1 eV, is highest (0.69) at the upper end of that range. Within 1.5 eV of the Fermi level it is lowest (0.29) at +0.75 eV.", "The rest of the states lies in shells that aren't named, such as most elements' outer s, or in no orbital, as between the atoms. At the Fermi level it is so large that the named shells are a poor description. Most metals' empty p shells aren't projected on, so their neighbours' counts and shares take in part of that weight."]}, "run_times": {"this_property": ["Our DFT code, r²SCAN single point with density of states, 2 runs (12 atoms, 160 k-points, 896-point k-mesh for the density of states): 29 to 38 s each on 16 vCPUs (AMD EPYC).", "Of these, the runs added for the analysis of the shells (methods run: r²SCAN) used 10 vCPU-minutes.", "Of these, the runs added for the analysis of the Fermi level (methods run: r²SCAN) used 7.7 vCPU-minutes.", "A calculation may also rest on runs that weren't added for it."]}}